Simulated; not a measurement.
{"formula": "SrZrPd2", "space_group": "P4/mmm", "property": "Bader charges", "method": {"name": "r²SCAN, with Bader's analysis of the density", "program": "our DFT code", "known_error": "In our tests on over 100 crystals, our DFT code's and VASP's mean charges of an element differed by 0.01 e in the median, and by about 0.3 e at most, in perchlorates, where our DFT code's match a calculation with all the electrons."}, "notes": ["A Bader charge is not an oxidation state: in a salt it's usually smaller, and in an alloy it also counts how the atoms share the space.", "Our own script averages the atoms' charges, and gives any maximum of the density on a bond between two like atoms of a non-metal or metalloid to those atoms.", "Electrons between the atoms, as in an electride, count as an atom's unless the density has a maximum there."], "values": {"mean_charges_e": {"Sr": 1.27, "Zr": 1.66, "Pd": -1.46}, "mean_basin_volumes_Å3": {"Sr": 19.6, "Zr": 14.3, "Pd": 27.2}}, "structure": {"cell": {"a": 3.445, "c": 7.445}, "sites": [["Sr", "1a", 0, 0, 0], ["Zr", "1b", 0, 0, 0.5], ["Pd", "2h", 0.5, 0.5, 0.3087]], "relaxed_in": "r²SCAN", "starting_structure": "a calculated one from the Alexandria database"}, "ground_state": {"method": "r²SCAN", "program": "our DFT code", "energy_above_hull_meV_per_atom": 40, "magnetic_order": "none"}, "run_times": {"this_property": ["Our DFT code, r²SCAN single point with Bader charges (4 atoms, 2,352 k-points): 40 s on 4 vCPUs (Intel Xeon)."]}}